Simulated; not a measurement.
{"formula": "Cs2Al2O3F2", "space_group": "C2/m", "property": "electric field gradients and quadrupole couplings", "method": {"name": "r²SCAN", "program": "dft", "known_error": "In our tests on 74 crystals, 83 quadrupole couplings of various elements lay typically 10% from the measured ones, and within 25% four times in five, though small ones can be far off."}, "notes": ["The gradients are for atoms at rest. Vzz is the tensor's principal value of largest size. A coupling is the size of eQVzz/h, for the isotope's tabulated quadrupole moment Q (Stone, IAEA, INDC(NDS)-0833, 2021). A site's number counts its element's sites in the structure's order.", "The remaining notes are on the crystal's structure and ground state.", "The gap in r²SCAN is typically 20 to 30% too narrow, by our tests."], "values": {"sites": {"Cs1": {"Vzz_1e21_V_per_m2": 3.27, "asymmetry": 0.04, "isotope": "133Cs", "quadrupole_coupling_size_MHz": 0.271, "highest_NQR_line_MHz": 0.058}, "Cs2": {"Vzz_1e21_V_per_m2": -3.78, "asymmetry": 0.36, "isotope": "133Cs", "quadrupole_coupling_size_MHz": 0.314, "highest_NQR_line_MHz": 0.066}, "Al": {"Vzz_1e21_V_per_m2": 2.75, "asymmetry": 0.03, "Vzz_axis": "towards a neighbouring F", "isotope": "27Al", "quadrupole_coupling_size_MHz": 9.74, "highest_NQR_line_MHz": 2.92}, "O1": {"Vzz_1e21_V_per_m2": 3.89, "asymmetry": 0.24, "isotope": "17O", "quadrupole_coupling_size_MHz": 2.41, "highest_NQR_line_MHz": 0.715}, "O2": {"Vzz_1e21_V_per_m2": 3.64, "asymmetry": 0.01, "isotope": "17O", "quadrupole_coupling_size_MHz": 2.25, "highest_NQR_line_MHz": 0.676}, "O3": {"Vzz_1e21_V_per_m2": 3.38, "asymmetry": 0.4, "isotope": "17O", "quadrupole_coupling_size_MHz": 2.09, "highest_NQR_line_MHz": 0.609}, "F": {"Vzz_1e21_V_per_m2": 5.13, "asymmetry": 0.02}}}, "structure": {"cell": {"a": 11.475, "b": 8.616, "c": 6.754, "beta": 90.8}, "sites": [["Cs", "4i", 0.0965, 0, 0.7347], ["Cs", "4i", 0.3494, 0, 0.3421], ["Al", "8j", 0.1271, 0.3078, 0.1263], ["O", "4e", 0.25, 0.25, 0], ["O", "4g", 0, 0.2581, 0], ["O", "4i", 0.3682, 0, 0.7979], ["F", "8j", 0.1263, 0.203, 0.3484]], "relaxed_in": "r²SCAN", "starting_structure": "a guess, made by putting other elements into another crystal's structure, and relaxing or resizing it with learned potentials"}, "ground_state": {"method": "r²SCAN", "program": "dft", "energy_above_hull_meV_per_atom": 0, "magnetic_order": "none"}, "notes_on_the_results": {"notes": ["Among the atoms of Al, Vzz lies along 2 different directions.", "By Löwdin's projections, Al's p orbital along the axis of Vzz holds 0.38 electrons, and the two across it 0.42 each on average. These counts move charge from anions to cations, so they compare only between sites with like neighbours, and to about 0.03 electron. In our tests an imbalance of under 0.2 electron followed the gradient poorly."]}, "run_times": {"this_property": ["r²SCAN single point with electric field gradients (18 atoms, 147 k-points): 9 s on 16 vCPUs (Intel Xeon).", "r²SCAN single point (18 atoms, 147 k-points): 6 s on 16 vCPUs (AMD EPYC).", "Together these used 4.0 vCPU-minutes."]}}